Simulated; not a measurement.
{"formula": "Ba2AlTaO6", "space_group": "Fm-3m", "property": "band gap under pressure", "method": {"name": "r²SCAN, from cells of slightly less and more volume with the shape and atoms relaxed, at 0 K", "program": "dft", "known_error": "In our tests of r²SCAN on nine mostly stiff crystals without moments, the gap's dE/d ln V was on average 1.0 eV from the measured one and its dE/dP 7 meV per GPa, though a soft crystal's error per GPa can be many times that."}, "notes": ["The slopes leave out spin–orbit coupling, which can change them.", "The remaining notes are on the crystal's structure and ground state.", "In a wide-gap oxide of Ti, V, Nb, Ta, Mo or W, the gap in r²SCAN is typically 0 to 15% below the measured edge of absorption, by our tests.", "With spin–orbit coupling a gap in r²SCAN is usually too narrow, so it needn't be nearer the real one than the gap without."], "structure": {"cell": {"a": 7.974}, "sites": [["Ba", "8c", 0.25, 0.25, 0.25], ["Al", "4a", 0, 0, 0], ["Ta", "4b", 0.5, 0.5, 0.5], ["O", "24e", 0.2479, 0, 0]], "relaxed_in": "r²SCAN", "starting_structure": "a calculated one from the Alexandria database"}, "values": {"gap_slope_with_pressure_meV_per_GPa": 8.9, "gap_slope_with_log_volume_eV": -1.59, "least_direct_gap_slope_with_log_volume_eV": -1.59, "hydrostatic_bulk_modulus_GPa": 178}, "ground_state": {"method": "r²SCAN", "program": "dft", "energy_above_hull_meV_per_atom": 0, "band_gap_eV": 4.14, "band_gap_with_spin_orbit_eV": 4.03, "magnetic_order": "none"}, "notes_on_the_results": {"notes": ["With 2% less and more volume (steps of 0.02 in ln V), and the shape and atoms relaxed, the pressure changes by +3.73 and −3.40 GPa, which is a bulk modulus of 178 GPa.", "The r²SCAN gap changes by +32 meV when squeezed and by −32 meV when stretched, so dE/d ln V is −1.59 eV and dE/dP is 8.9 meV per GPa.", "The gap stays direct, so the least direct gap has nearly the same slope."]}, "run_times": {"this_property": ["r²SCAN relaxation in a fixed cell, 3 runs (10 atoms, 7×7×7 k-mesh): from 12 s (1 step) to 25 s (3 steps) on 4 vCPUs (Intel Xeon), summing to 56 s.", "r²SCAN single point with band energies, 3 runs (10 atoms, 4×4×4 k-mesh, bands at 22 k-points): 12 to 13 s each on 4 vCPUs (Intel Xeon), summing to 37 s.", "Together these used 6.2 vCPU-minutes."]}}